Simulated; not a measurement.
{"film": "amorphous In–Ga–Zn oxide (In:Ga:Zn = 2:3:1)", "defect": "one added H", "method": "Plane-wave PAW DFT in VASP 6.6.1, with the potentials In_d, Ga_d_GW, Zn, O and H, at 450 eV, in a periodic amorphous cell of about 72 metal atoms, made self-consistent at the one k-point (¼, ¼, ¼). Each run begins with a rough one in PBEsol, which in a charged cell gives a BRMIX warning, as it starts from neutral atoms. Every run is a single point at a structure that r²SCAN relaxed in our DFT code, in a cell that a learned potential had quenched. A defect's structure is a minimum from a search about one site. It needn't be the lowest there, nor its charge the stable one. The cell has one defect for about 100 O, and a uniform background cancels any charge. Its O are matched to the perfect film's by the least movement, which also names any vacant site, and a distance from the defect is from the nearest of that site and its H. r²SCAN and LAK are meta-GGAs, and HSE06 is a screened hybrid. A quadrupole coupling, as NMR sees it, is C_Q = eQV_zz/h, where V_zz is the largest principal value in size of the electric field gradient at the nucleus, with the atoms at rest and no spin. η is that tensor's asymmetry, from 0 to 1, and near 1 the sign of C_Q means little. Q is 2.85783 for ²H, −25.58 for ¹⁷O, 772 for ¹¹⁵In, 107 for ⁷¹Ga and 122 for ⁶⁷Zn, in mb (Pyykkö, Mol. Phys. 116, 1328, 2018), the last good to 8%. The cores are frozen, so their polarisation is left out. The atoms described are any H, any hydroxyl's O, the nearest metal to any H on metal and, where electrons are trapped, the nearby metal or pair of metals whose spheres gain most s electrons in r²SCAN. Beside an H, those must also match the metals that hold the electrons in our DFT code. If that leaves no O or no metal, the most changed one is added, which is that within 4 Å whose 1s level the defect moves most, up or down. In, Ga and Zn count as bonded to O within 2.65, 2.35 and 2.5 Å, and to H within 2.45, 2.2 and 2.25, and H to O within 1.3.", "film's_making": "The film is modelled by 8 cubic, periodic and stoichiometric cells of 174 atoms, with no surface and no hydrogen of their own. A learned potential cooled each from a melt, at 10 K/ps from 1,900 to 700 K, at no pressure. r²SCAN relaxed the cells to zero pressure, though a cube keeps a shear stress of about 1 GPa, and aged them: it put a vacancy (neutral, and +2) or a proton at each O, or a hydride beside each metal atom, relaxed, undid that and relaxed again, and kept any form that was over 0.04 eV lower with no O–O or metal–metal bond. A wider search can still find lower ones. A sputtered or ALD film isn't made so, and its structure may differ.", "known_errors": "Against PySCF's r²SCAN with all electrons in 11 small molecules, the gradients at In, Ga and Zn were on average 10 to 12% too small with the usual potentials, and 2 to 4% with semicore ones, which free the next s and p shells. With either they were about 4% too small at O, and 3% too large at H. In four cells of amorphous InGaZnO₄, semicore potentials raised In's by 10%, Ga's by 9% and Zn's by 4%. No value here is corrected for that. In five defects' cells with the usual potentials, a cutoff of 600 eV or four k-points moved an element's in r²SCAN by under 1% on average. No larger cell was tried, and no second code has repeated a film.", "lab_check": "Against seven measured couplings of Zn, Ga and O in crystalline oxides and hydroxides, r²SCAN's median miss was 20%, which misses our bar of 15%, LAK's 20% and HSE06's 18%. r²SCAN's were 20 to 26% too small at three Ga, 43% at the one Zn, and up to 17% too large at three O. With semicore potentials, which we tried afterwards, its median miss was 18%. We found none at In or H, or in a film.", "series": "Quadrupole couplings: added H atoms in amorphous In–Ga–Zn oxide (In:Ga:Zn = 2:3:1)", "cell": {"name": "cell 8, site 119", "atoms_with_no_defect": "In24 Ga36 Zn12 O102", "side_Å": 12.92, "film's_density_g/cm³": 5.81}, "charge": "−1", "hydrogen_is": "H on metal", "atoms_within_4_Å_of_the_defect_or_described_below,_by_their_numbers_in_this_cell,_xyz_in_Å": "H 174: 0.00 0.00 0.00; In 20: -1.11 0.36 -1.50; In 6: 1.51 1.24 0.24; O 72: -0.26 2.31 -0.87; O 113: 2.31 -0.89 -0.54; O 119: -2.57 -0.47 -0.11; O 120: 0.65 -0.53 -2.59; O 160: 0.95 1.21 2.26; O 167: -0.81 -1.54 2.12; Ga 48: -2.37 -0.68 1.70; O 132: -0.02 -2.95 -1.08; Ga 54: 1.69 -2.27 -1.59; O 116: 2.34 1.80 -1.57; In 19: -0.35 -3.22 0.99; Ga 50: 1.32 -0.33 3.18; O 161: 2.22 -1.68 2.30; Ga 30: 1.76 0.86 -3.08; Ga 43: 3.38 -1.17 0.90; O 148: -2.24 0.82 2.83; O 111: -2.84 2.03 -1.56; O 163: 3.63 0.67 1.23; O 146: -1.92 -0.06 -3.43", "about_this_form": ["This form is a minimum in r²SCAN, but not in HSE06. Relaxing it in HSE06 in our DFT code led to another structure, with a move of 0.5 Å. All values here, HSE06's included, are at r²SCAN's structure.", "This form came from a search for H on metal, which usually isn't the lowest at this charge: in r²SCAN a hydroxyl beside a metal–metal bond is often lower."], "nuclei": [{"nucleus": "²H of atom 174", "is": "an H on metal", "neighbours_(and_how_many_O_each_metal_has)": "In at 1.90 Å (5 O), In at 1.97 Å (6 O); nearest O at 2.48 and 2.53 Å", "C_Q_MHz": {"r²SCAN": 0.039, "LAK": 0.041, "HSE06": 0.041}, "η": {"r²SCAN": 0.66, "LAK": 0.65, "HSE06": 0.66}}, {"nucleus": "¹⁷O of atom 72", "is": "the most changed O within 4 Å", "neighbours_(and_how_many_O_each_metal_has)": "Zn at 1.95 Å (5 O), In at 2.10 Å (6 O), In at 2.22 Å (5 O), In at 2.35 Å (6 O)", "from_the_defect_Å": 2.48, "in_the_perfect_film": "Zn at 2.06 Å (5 O), In at 2.14 Å (5 O), In at 2.17 Å (6 O), In at 2.30 Å (6 O)", "moved_from_there_Å": 0.27, "in_the_perfect_film_in_r²SCAN": {"C_Q_MHz": -2.43, "η": 0.66}, "C_Q_MHz": {"r²SCAN": -1.42, "LAK": -1.35, "HSE06": -1.54}, "η": {"r²SCAN": 0.21, "LAK": 0.3, "HSE06": 0.07}}, {"nucleus": "¹¹⁵In of atom 20", "is": "the nearest metal to an H on metal", "neighbours": "O at 2.13, 2.18, 2.22, 2.25 and 2.41 Å; H at 1.90 Å; nearest metal Zn at 3.20 Å", "from_the_defect_Å": 1.9, "in_the_perfect_film": "O at 2.06, 2.08, 2.14, 2.20 and 2.32 Å; nearest metal Zn at 3.20 Å", "moved_from_there_Å": 0.22, "in_the_perfect_film_in_r²SCAN": {"C_Q_MHz": 178, "η": 0.93}, "C_Q_MHz": {"r²SCAN": -233, "LAK": -234, "HSE06": -245}, "η": {"r²SCAN": 0.64, "LAK": 0.63, "HSE06": 0.64}}], "other_atoms_within_4_Å": {"columns": "the atom (and its neighbours), its distance from the defect in Å, C_Q in MHz in the perfect film in r²SCAN, the same here in r²SCAN, LAK and HSE06, and η here in r²SCAN", "rows": ["In 6 (6 O and 1 H, was 6 O) 1.97 -276 -290 -287 -303 0.50", "O 113 (InGa2) 2.53 4.53 4.33 -3.96 4.59 0.95", "O 119 (In2GaZn, was InGaZn) 2.62 5.63 3.04 2.94 3.09 0.86", "O 120 (InGa2Zn) 2.72 3.16 -2.82 -2.77 -2.88 0.94", "O 160 (InGa2) 2.74 5.33 5.49 5.16 5.66 0.12", "O 167 (InGa2) 2.74 3.44 3.74 3.59 3.85 0.55", "Ga 48 (4 O, was 5 O) 3.00 -11.7 -13.4 -13.5 -14.0 0.46", "O 132 (InGa2) 3.14 5.58 5.43 5.06 5.70 0.20", "Ga 54 (5 O) 3.25 13.9 -13.4 -13.5 -13.8 0.56", "O 116 (InGa2Zn) 3.35 4.19 5.06 4.75 5.22 0.46", "In 19 (5 O) 3.39 205 211 208 222 0.77", "Ga 50 (4 O) 3.46 15.9 16.3 16.4 16.8 0.66", "O 161 (Ga3) 3.62 5.81 5.82 5.48 6.01 0.25", "Ga 30 (4 O) 3.65 16.5 12.6 12.5 13.2 0.22", "Ga 43 (4 O, was 5 O) 3.69 -25.7 -17.7 -17.7 -18.5 0.60", "O 148 (Ga3) 3.71 5.96 6.25 5.88 6.44 0.39", "O 111 (In3Ga) 3.83 2.16 2.67 2.55 2.75 0.40", "O 163 (In2GaZn) 3.89 -1.72 1.57 -1.42 1.73 0.98", "O 146 (InGaZn2) 3.93 -2.57 -3.10 -2.93 -3.30 0.49"]}, "run_times": ["r²SCAN ground state, with core levels and field gradients, in VASP, 2 runs (174 to 175 atoms): 685 to 945 s each on 16 vCPUs (AMD EPYC, Intel Xeon).", "LAK ground state, with core levels and field gradients, in VASP (175 atoms): 848 s on 16 vCPUs (Intel Xeon).", "HSE06 ground state, with core levels and field gradients, in VASP (175 atoms): 3,422 s on 16 vCPUs (AMD EPYC)."]}